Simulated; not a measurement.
{"reaction": "GaH2(SiMe3) → GaH + SiHMe3", "what": "Reductive elimination of H–SiMe3 from dihydrido(trimethylsilyl)gallium, in the gas", "ligands": {"SiMe3": "trimethylsilyl"}, "about": "Each species is calculated as one uncharged molecule in vacuum, in its lowest form found, whatever its form in a real solid, liquid or vapour. Molecules are chosen to fill series, and some have never been made.", "series": ["Reductive elimination of H–SiMe3 from MH2(SiMe3), in the gas", "Reductive elimination of H–X from GaH2X, in the gas"], "method": {"program": "The DFT code, in Gaussian basis sets, with all electrons and scalar relativity (X2C).", "structures": "Shapes, conformers and spins were searched with the learned potential OrbMol-v2. The lowest few of each spin were then relaxed in PBE0-D3(BJ), which also gave the harmonic vibrations. That used x2c-TZVPPall on C and H, and the energies' basis on other atoms.", "energies": "Single points on those structures, each with a search for lower electronic states, in x2c-TZVPPall (quadruple zeta from K on) with added diffuse functions, and with no counterpoise correction. Open shells are unrestricted, and so is a singlet where that lowers it. Each species has the spin that is lowest in ωB97M-V, which is the main method. ωB97M(2) is a double hybrid.", "CCSD(T)": "On restricted Hartree–Fock orbitals, in x2c-TZVPPall, plus MP2's change on going to x2c-QZVPPall with added diffuse functions. Hf to Hg instead have cc-pwCVTZ-PP and cc-pwCVQZ-PP, with core potentials. The valence is correlated, with any shells just under it, and the rest is frozen. It isn't extrapolated to a complete basis.", "thermal_terms": "An ideal gas at 1 bar, of rigid rotors with PBE0-D3(BJ)'s unscaled harmonic vibrations. The entropy of modes under about 100 cm⁻¹ is damped by Grimme's formula. Only one conformer counts, so entropies and free energies of floppy molecules are rough. All the methods share these terms, and the spin–orbit shift.", "charges_and_bond_orders": "Intrinsic charges and spin populations come from the DFT code's own form of intrinsic atomic orbitals, and bond orders are Wiberg–Mayer indices in similar orbitals.", "spin_orbit_coupling": "Only degenerate radicals' first-order lowering is counted, from their PBE0 orbitals, or for a free atom from the DFT code's built-in PBE atom."}, "check_against_measurements": "This reaction counts as unchecked, as the check had too few cases like it. On 16 measured enthalpies of reductive elimination (of H2, CH4, SiH4 or a halogen, mostly from groups 13 and 14), ωB97M-V is off by a mean of 11 kJ/mol (3.7%), and passes the marks that were set beforehand.", "check_of_the_search": "Of 139 random reactions that were searched again, with 2.5 times the effort and other random starts, 0 of 263 species and 2 of 32 saddles came out over 4 kJ/mol lower. The largest fall in a barrier was 41 kJ/mol (13%). The reaction enthalpies moved by a mean of 0.1 kJ/mol (0.04%). That leaves out 1 whose repeat hadn't ended.", "products_less_reactants": {"enthalpy_at_298_K_kJ_per_mol": {"ωB97M-V": 53.8, "PBE0-D3(BJ)": 71.3, "r²SCAN-D4": 76.9, "ωB97M(2)": 59.7, "CCSD(T)": 54.9}, "agreement": "The 5 values agree on its sign. They span 23 kJ/mol, or 43% of ωB97M-V's.", "its_parts_kJ_per_mol": {"ωB97M-V electronic energy": 57.6, "spin–orbit shift": 0.0, "PBE0-D3(BJ) zero-point energy": -4.2, "heating to 298 K": 0.4}, "PBE0-D3(BJ)_entropy_at_298_K_J_per_mol_K": 116, "ωB97M-V_Gibbs_energy_at_1_bar_kJ_per_mol": {"298 K": 19, "500 K": -5, "700 K": -29}, "D3(BJ)_dispersion's_part_of_PBE0's_value_kJ_per_mol": 7.6}, "barrier": {"path": "One step, in the reactant's spin, in which a hydrogen moves from the centre to the ligand, which leaves. No other mechanism was searched, and one may be faster.", "search": "It's the lowest found in 16 tries with the learned potential OrbMol-v2, refined in PBE0-D3(BJ). It was followed downhill to both sides in PBE0-D3(BJ) too.", "check_against_measurements": "This reaction counts as unchecked, as the check had too few cases like it. A check on 9 measured activation energies (of β-hydride elimination from alkyls of B, Al and Ga, and of the decay of SiH4, Si2H6 and GeH4) missed its marks, as only 5 gave a saddle in PBE0. With ωB97M-V added for such saddles, 9 of the same cases give one, and ωB97M-V is off by a mean of 10 kJ/mol (6.3%), and most on Si2H6, whose saddle lies under its products. Its changes between like molecules are 83% off, and too few are clear for a verdict.", "from_the_separate_reactants_to_the_saddle_without_tunnelling": {"enthalpy_at_298_K_kJ_per_mol": {"ωB97M-V": 135.6, "PBE0-D3(BJ)": 131.4, "r²SCAN-D4": 126.3, "ωB97M(2)": 140.8, "CCSD(T)": 133.4}, "agreement": "The 5 values agree on its sign. They span 14 kJ/mol, or 11% of ωB97M-V's.", "its_parts_kJ_per_mol": {"ωB97M-V electronic energy": 140.7, "spin–orbit shift": 0.0, "PBE0-D3(BJ) zero-point energy": -2.7, "heating to 298 K": -2.4}, "PBE0-D3(BJ)_entropy_at_298_K_J_per_mol_K": -19, "ωB97M-V_Gibbs_energy_at_1_bar_kJ_per_mol": {"298 K": 141, "500 K": 145, "700 K": 149}, "D3(BJ)_dispersion's_part_of_PBE0's_value_kJ_per_mol": -1.4}, "saddle_in_PBE0-D3(BJ)": {"imaginary_wavenumber_cm⁻¹": 382, "breaking": [{"bond": "Ga–H", "length_Å": 1.778, "order": 0.66}, {"bond": "Ga–Si", "length_Å": 2.417, "order": 0.75}], "forming": [{"bond": "Si–H", "length_Å": 1.885, "order": 0.27}], "moving_hydrogen's_intrinsic_charge_e": -0.13, "centre's_intrinsic_charge_e": 0.07, "atoms_Å": "Ga 0.000 0.000 0.000; H -0.198 -0.925 -1.505; H -0.868 1.167 -0.578; C 1.854 -2.780 0.907; Si 0.868 -2.178 -0.585; C -0.515 -3.419 -0.838; C 2.084 -2.066 -2.009; H 2.671 -2.092 1.136; H 1.217 -2.848 1.791; H 2.279 -3.770 0.708; H -0.967 -3.322 -1.825; H -0.118 -4.431 -0.724; H -1.302 -3.293 -0.090; H 2.727 -2.950 -2.005; H 1.573 -2.001 -2.969; H 2.733 -1.193 -1.909"}}, "rates": {"method": "Transition-state theory for this one path, with no tunnelling or recrossing. It's capped where the step or its reverse would outrun the collisions of hard spheres 5 Å across. It's the forward rate alone, in the high-pressure limit, so a small molecule at a reactor's pressure can be far slower, and a surface far faster. The rates aren't checked against measurements, and an error of 10 kJ/mol changes one 8-fold at 300 °C. The methods share their entropies, whose error can be tenfold too, and isn't in the spread.", "200 °C": {"log10_of_the_rate_per_s": {"ωB97M-V": -2.9, "PBE0-D3(BJ)": -2.5, "r²SCAN-D4": -1.9, "ωB97M(2)": -3.5, "CCSD(T)": -2.7}, "spread_across_methods_in_powers_of_ten": 1.6, "in_ωB97M-V": {"set_by": "the saddle", "ΔH_kJ_per_mol": 134, "log10_of_the_prefactor_of_exp(−ΔH/RT)_per_s": 11.9}}, "300 °C": {"log10_of_the_rate_per_s": {"ωB97M-V": -0.3, "PBE0-D3(BJ)": 0.1, "r²SCAN-D4": 0.6, "ωB97M(2)": -0.7, "CCSD(T)": -0.1}, "spread_across_methods_in_powers_of_ten": 1.3, "in_ωB97M-V": {"set_by": "the saddle", "ΔH_kJ_per_mol": 133, "log10_of_the_prefactor_of_exp(−ΔH/RT)_per_s": 11.9}}, "400 °C": {"log10_of_the_rate_per_s": {"ωB97M-V": 1.6, "PBE0-D3(BJ)": 2.0, "r²SCAN-D4": 2.3, "ωB97M(2)": 1.2, "CCSD(T)": 1.8}, "spread_across_methods_in_powers_of_ten": 1.1, "in_ωB97M-V": {"set_by": "the saddle", "ΔH_kJ_per_mol": 133, "log10_of_the_prefactor_of_exp(−ΔH/RT)_per_s": 11.9}}}, "species": [{"species": "GaH2(SiMe3)", "name": "dihydrido(trimethylsilyl)gallium", "formula": "C3H11GaSi", "spin": "singlet", "starts_relaxed": {"by the learned potential": 24, "by DFT, until clearly higher": 1}, "in_PBE0-D3(BJ)": {"bonds_to_the_centre": [{"ligand": "H", "count": 2, "distances_Å": {"Ga–H": 1.568}, "bond_order": 0.95, "relaxed_force_constant_N_per_m": 211, "ligand's_intrinsic_charge_e": -0.15}, {"ligand": "SiMe3", "count": 1, "distances_Å": {"Ga–Si": 2.412}, "bond_order": 0.94, "relaxed_force_constant_N_per_m": 132, "ligand's_intrinsic_charge_e": 0.02}], "angles_degrees": {"H–Ga–H": [115], "H–Ga–Si": [122, 123]}, "centre's_charge_e": {"intrinsic": 0.29, "Bader": 0.81}, "dipole_moment_D": 1.34, "highest_filled_level_eV": -6.84, "orbital_gap_eV": 5.02, "zero_point_energy_kJ_per_mol": 325.2, "entropy_at_298_K_J_per_mol_K": 415, "strongest_harmonic_infrared_bands_[cm⁻¹,km/mol]": [[539, 72], [766, 314], [856, 95], [871, 80], [1921, 558]], "atoms_Å": "Ga 0.000 0.000 0.000; H -1.247 0.284 -0.906; H 0.444 1.200 0.904; C 2.076 -2.403 1.587; Si 1.173 -2.107 -0.036; C -0.014 -3.533 -0.352; C 2.438 -2.059 -1.433; H 2.779 -1.595 1.800; H 1.379 -2.467 2.425; H 2.640 -3.340 1.548; H -0.554 -3.397 -1.291; H 0.533 -4.478 -0.410; H -0.752 -3.624 0.448; H 2.985 -3.006 -1.471; H 1.961 -1.912 -2.404; H 3.168 -1.260 -1.290"}}, {"species": "GaH", "name": "gallium monohydride", "formula": "HGa", "spin": "singlet", "spins_tried": ["singlet", "triplet"], "starts_relaxed": {"by the learned potential": 14, "by DFT, until clearly higher": 2}, "in_PBE0-D3(BJ)": {"bonds_to_the_centre": [{"ligand": "H", "count": 1, "distances_Å": {"Ga–H": 1.674}, "bond_order": 0.96, "relaxed_force_constant_N_per_m": 145, "ligand's_intrinsic_charge_e": -0.2}], "centre's_charge_e": {"intrinsic": 0.2, "Bader": 0.51}, "dipole_moment_D": 0.47, "highest_filled_level_eV": -5.97, "orbital_gap_eV": 4.27, "zero_point_energy_kJ_per_mol": 9.4, "entropy_at_298_K_J_per_mol_K": 200, "strongest_harmonic_infrared_bands_[cm⁻¹,km/mol]": [[1572, 852]], "atoms_Å": "Ga 0.000 0.000 0.000; H -1.279 0.527 0.943"}}, {"species": "SiHMe3", "name": "trimethylsilane", "formula": "C3H10Si", "smiles": "C[SiH](C)C", "spin": "singlet"}], "run_times": ["search over shapes, conformers and spins, with the learned potential OrbMol-v2, 3 runs (2 to 16 atoms): 13 to 39 s each on 4 vCPUs (AMD EPYC).", "PBE0-D3(BJ) relaxations and vibrations, in the DFT code (16 atoms): 96 s on 8 vCPUs (AMD EPYC).", "single points in four functionals, with PBE0's charges and bond orders, in the DFT code, 2 runs (16 atoms): 92 to 119 s each on 8 vCPUs (AMD EPYC).", "PBE0-D3(BJ) relaxations and vibrations, in the DFT code, 2 runs (2 to 14 atoms): 22 s each on 4 vCPUs (AMD EPYC).", "single points in four functionals, with PBE0's charges and bond orders, in the DFT code, 2 runs (2 to 14 atoms): 22 to 44 s each on 4 vCPUs (AMD EPYC).", "CCSD(T) in a triple-zeta basis, and MP2 in a quadruple-zeta one, in the DFT code, 3 runs (14 to 16 atoms): 29 to 104 s each on 16 vCPUs (AMD EPYC, Intel Xeon).", "CCSD(T) in a triple-zeta basis, and MP2 in a quadruple-zeta one, in the DFT code (2 atoms): 5 s on 4 vCPUs (AMD EPYC).", "search for the saddle point, with the learned potential OrbMol-v2 (16 atoms): 314 s on 4 vCPUs (Intel Xeon).", "PBE0-D3(BJ) saddle search and vibrations, in the DFT code (16 atoms): 262 s on 8 vCPUs (AMD EPYC)."]}